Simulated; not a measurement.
{"property": "capture of carriers at a defect's level", "host": "polar orthorhombic HfO₂", "formula": "HfO2", "space_group": "Pca2_1", "defect": "In on a site of Hf", "symbol": "In_Hf", "level": "(-2/-3)", "series": ["Capture at the levels of In_Hf in polar orthorhombic HfO₂", "Capture at the (-2/-3) level of In_Hf in polar orthorhombic HfO₂, alone and with a neighbouring defect", "Capture at the (-2/-3) level of defects on a site of Hf in polar orthorhombic HfO₂", "Capture at the (-2/-3) level of In on a cation's site, in several hosts"], "method": "Every value is calculated by DFT, and not measured, in our plane-wave PAW DFT code. Each is under its method's name: the screened hybrid HSE06; DD-r²SCAN, which is r²SCAN with a share of 1/ε∞ = 0.212 of unscreened exact exchange; the middle-range hybrid HISS; or plain r²SCAN, whose gap is too narrow. The cell has 144 sites, on r²SCAN's lattice, with one mean-value k-point and smooth cutoffs centred on 510 eV (HSE06 and HISS) and 540 eV (DD-r²SCAN and r²SCAN). Each charge's start came from a search of many sites, shapes and spins in r²SCAN and HSE06, on an earlier build. HSE06 relaxed those starts. To find two states that a downhill path joins, one charge's structure is then given the other charge and relaxed. Each method relaxed both states at those spins, and followed each along the line through the minima, with closed shells kept unpolarised. Lower electronic states were searched for at both minima's structures, and not at the other points. The points take a looser SCF tolerance than the default, which moved a test's energy by under 0.2 meV. Where the carrier leaves its orbital on the defect, the difference of the two curves is extended as a straight line. Levels have Kumagai and Oba's correction (Phys. Rev. B 89, 195205), and count from that method's own band edges. The ions beyond the cell are added, as a second vibration that a point charge displaces, to the relaxation energies, Huang–Rhys factors, light, barriers and cross-sections. Cross-sections follow Alkauskas, Yan and Van de Walle (Phys. Rev. B 90, 075202), on each method's anharmonic curves. All take HSE06's electron–phonon coupling with the bands within 26 meV of the edge, uncorrected for the cell's charge, and a point charge's Sommerfeld factor at HSE06's harmonic mean mass. That analysis is by our own code. There is no spin–orbit coupling, dispersion term, vibrational entropy or narrowing of the gap by vibrations.", "lab_check": {"result": "This kind missed most of the marks that were set before it was compared with measurements. Only its levels passed. The figures are HSE06's, mostly for Si, Ge and GaN, and no gate oxide or silicon nitride was checked.", "levels": "Passed in HSE06 and DD-r²SCAN, and missed in the other two. 55 of 57 were found, and missed by 0.13 eV on average (10% of the gap), and by up to 0.67. DD-r²SCAN's missed by 0.13, HISS's by 0.18 and r²SCAN's by 0.28. Differences within a host missed by 0.14 eV, which is 90% of their mean size, though those over 0.2 eV had the right sign in 93% of pairs. The only three in oxides (Ga₂O₃ and ZnO) were all about 0.4 eV too shallow (34 to 71% of their depth). HSE06's gaps of GaN and AlN are 8% too narrow, and the other hybrids' 5 to 16% too wide. Oxides' gaps may be further off.", "relaxation_energies": "Missed. 20 were too large by 0.17 eV on average (53% of the measured mean), as an offset and not a factor, and the other hybrids' were larger still. In GaN about 0.07 eV of that comes from how the measured ones are defined. Changes within a host were good to 28%, and those over 0.1 eV had the right sign in 96% of pairs. Ten phonon energies were 37% too low, largely as they leave out the ions beyond the cell.", "light": "Missed. All 16 energies were too low, by 0.45 eV on average (17%; DD-r²SCAN's missed by 12% and HISS's by 11%) and by up to 1.3 in ZnO, though changes over 0.2 eV within a host all had the right sign. Ten widths in GaN were within 11% on average, but their order was unreliable.", "cross_sections": "Missed badly. 30 of 44 got a value. The 16 that release under three times their relaxation energy were off by a median factor of 10, and by up to 10⁵. The other 14 were off by a median factor of about 6,000, and by up to 10¹⁰ or more, nearly all too low, as were all 7 at attractive centres.", "barriers": "Missed. The cross-sections' own had a value for only 11, which missed by 0.02 eV on average, or as much as their size. Of the 16 classical barriers on the curves, 8 were under 0.1 eV, and the rest were 0.12 to 2.3 eV. So a high barrier or a small cross-section here doesn't show that the real capture is slow."}, "known_error": "A random sample, of 69 levels of 25 defects, was repeated in HSE06 in a cell about twice as large, at one k-point. In gaps over 2 eV the levels moved by 0.3% of the gap on average, the relaxation energies by 1.5% of their mean and the barriers by 5% of theirs. In narrower gaps those were 1.3%, 7% and 27%, the last mostly in a few cases. Cross-sections typically moved under twofold, but at worst by over 10⁵ (in Ge). By the later, fuller set of those repeats, about one in nine distances between the minima, and one in seven Huang–Rhys factors, moved by 10% or more. Searching 26 crossings in all coordinates changed their barriers by about 20% of their mean, and lowered 5 by over 0.1 eV. In a small cell, VASP's HSE06 repeated 172 sums of the two relaxation energies to 0.3% of their mean in the wider gaps, and to 0.5% in the narrower. In one more it ended in another electronic state, and was 55% higher. A barrier that rests on an extended curve is rough. Searching 61 defects again, with three times the random moves, found a lower state at 7 of their 183 stable charges (4%).", "definitions": "Q is the mass-weighted distance along the straight line from the higher charge's minimum (x = 0) to the lower's (x = 1). A charge's relaxation energy is its energy at the other's structure above its own minimum. Its phonon energy is from the cell's curvature along Q about that minimum, and its Huang–Rhys factor counts the phonons in its relaxation. A barrier on the curves is the least classical energy at which the two states meet, with the carrier at its band's edge. Tunnelling or a crossing off the line can make a real activation energy far lower, and a repulsive centre's field adds to it. Marcus's is (released − λ)²/4λ, for the mean relaxation energy λ, where the two are within twofold. A capture is inverted if it releases more than the final charge's relaxation energy. Light's energies are vertical ones, between the level and that band's edge. They're given where they lie in the gap and both charges keep the carrier on the defect, and don't show that it glows. A width is at half height, for a Gaussian. It takes one vibration along the line for all those in the cell, and so is narrower than they would give wherever soft and stiff ones both take part. A cross-section is for direct capture by many phonons alone, into one final structure, and is the coefficient over √(3kT/m), with the density-of-states mass. It leaves out capture through excited or hydrogen-like states, other vibrations, Auger capture and light, so a real one can be far larger. The carrier is taken to be in its band, though many oxides trap holes by themselves. A host's atom between the sites, with an empty site beside it, has sometimes just swung aside by about 1 Å, with its bonds whole. A small v is a vacancy.", "notes_with_values_in_HSE06_unless_they_name_another_method": ["Some of these results are doubtful; see the notes after them."], "band_gap_eV": {"HSE06": 6.09, "DD-r²SCAN": 6.88, "HISS": 6.97, "r²SCAN": 4.94}, "level_above_valence_band_eV": {"HSE06": 5.27, "DD-r²SCAN": 5.73, "HISS": 6.01, "r²SCAN": 4.51}, "distance_between_the_minima_u½Å": {"HSE06": 5.9, "DD-r²SCAN": 5.71, "HISS": 5.77, "r²SCAN": 6.24}, "longest_move_of_an_atom_Å": {"HSE06": 0.53, "DD-r²SCAN": 0.5, "HISS": 0.51, "r²SCAN": 0.6}, "part_of_each_relaxation_energy_from_ions_beyond_the_cell_eV": 0.29, "states": [{"charge": -2, "net_spin_μB": 1, "structure_in_HSE06": "One In lies on a 7-fold site of Hf, with 7 O at 2.14 to 2.55 Å.", "relaxation_energy_eV": {"HSE06": 1.52, "DD-r²SCAN": 1.53, "HISS": 1.61, "r²SCAN": 1.44}, "phonon_energy_meV": {"HSE06": 18, "DD-r²SCAN": 17, "HISS": 18, "r²SCAN": 16}, "Huang_Rhys_factor": {"HSE06": 73.0, "DD-r²SCAN": 75.0, "HISS": 76.0, "r²SCAN": 74.0}}, {"charge": -3, "net_spin_μB": 0, "structure_in_HSE06": "One In lies on a 7-fold site of Hf, with 6 O at 2.15 to 2.68 Å.", "relaxation_is_a_rough_one_from_an_extended_curve_in": "HSE06 and r²SCAN", "relaxation_energy_eV": {"HSE06": 1.39, "DD-r²SCAN": 1.41, "HISS": 1.5, "r²SCAN": 1.33}, "phonon_energy_meV": {"HSE06": 22, "DD-r²SCAN": 23, "HISS": 24, "r²SCAN": 23}, "Huang_Rhys_factor": {"HSE06": 53.0, "DD-r²SCAN": 52.0, "HISS": 55.0, "r²SCAN": 49.0}}], "electron_capture": {"reaction": "In_Hf(-2) + e⁻ → In_Hf(-3)", "centre": "repulsive", "energy_released_eV": {"HSE06": 0.82, "DD-r²SCAN": 1.14, "HISS": 0.96, "r²SCAN": 0.43}, "barrier_on_the_curves_eV": {"HSE06": 0.09, "DD-r²SCAN": 0.02, "HISS": 0.08}, "Marcus's_barrier_eV": {"HSE06": 0.07, "DD-r²SCAN": 0.02, "HISS": 0.06, "r²SCAN": 0.16}, "absorbed_light_that_frees_the_carrier_eV": {"HSE06": 2.34, "DD-r²SCAN": 2.67, "HISS": 2.57, "r²SCAN": 1.87}, "direct_multiphonon_cross_section_at_300_K_cm²": {"HSE06": 1.4e-19, "DD-r²SCAN": 1.7e-18, "HISS": 1.7e-19, "r²SCAN": 1.4e-21}, "its_range_among_the_hybrids_in_decades": 1.1, "in_HSE06": {"coupling_eV_per_u½Å": 0.013, "coupling_taken_at": "In_Hf(-3)", "Sommerfeld_factor_at_300_K": 0.00023, "coefficient_at_300_K_cm³_per_s": 1.2e-12, "cross_section_cm²": {"150 K": 2.6e-21, "450 K": 8.7e-19}, "its_activation_energy_near_300_K_eV": 0.13}}, "hole_capture": {"reaction": "In_Hf(-3) + h⁺ → In_Hf(-2)", "centre": "attractive", "energy_released_eV": {"HSE06": 5.27, "DD-r²SCAN": 5.73, "HISS": 6.01, "r²SCAN": 4.51}, "barrier_on_the_curves_eV": {"HSE06": "over 2.5", "DD-r²SCAN": "over 2.5", "HISS": "over 2.5", "r²SCAN": "over 2.5"}, "Marcus's_barrier_eV": {"HSE06": 2.5, "DD-r²SCAN": "over 2.5", "HISS": "over 2.5", "r²SCAN": 1.76}, "emitted_light_eV": {"HSE06": 3.75, "DD-r²SCAN": 4.2, "HISS": 4.4, "r²SCAN": 3.07}, "its_width_at_0_K_eV": {"HSE06": 0.5, "DD-r²SCAN": 0.51, "HISS": 0.52, "r²SCAN": 0.5}, "doubts_on_the_cross_section": "In HSE06 the capture releases over three times its relaxation energy, where one vibration gives far too little, and other routes usually take over. An attractive centre often captures much faster through its hydrogen-like states.", "direct_multiphonon_cross_section_at_300_K_cm²": {"HSE06": "under 1e-24", "DD-r²SCAN": "under 1e-24", "HISS": "under 1e-24", "r²SCAN": "under 1e-24"}, "in_HSE06": {"coupling_eV_per_u½Å": 0.017, "coupling_taken_at": "In_Hf(-3)", "Sommerfeld_factor_at_300_K": 31.0}}, "agreement_between_methods": {"the_level_lies": {"in the gap's upper half": "HSE06, DD-r²SCAN, HISS and r²SCAN"}, "the_lower_barrier_on_the_curves_is": {"the electron's": "HSE06, DD-r²SCAN, HISS and r²SCAN"}, "the_electron's_capture_is": {"not inverted": "HSE06, DD-r²SCAN, HISS and r²SCAN"}, "the_hole's_capture_is": {"inverted": "HSE06, DD-r²SCAN, HISS and r²SCAN"}, "range_of_λ_among_the_hybrids_as_percent_of_its_mean": 7}, "atoms_in_HSE06": {"orbital_that_takes_the_carrier": "By Löwdin's projections at x = 0.4 and one k-point, which can make like atoms differ, it has 45% on In1 (mostly s) and 6% on Hf2 (mostly d), and 5% on the half of the atoms that is furthest from the defect.", "bonds_and_near_distances_that_change_most_Å_from_-2_to_-3": ["O6–In1 2.540 → 2.851", "O3–In1 2.260 → 2.423", "O7–In1 2.548 → 2.684", "Hf4–O6 2.087 → 1.967", "O9–Hf2 2.173 → 2.279", "O8–Hf3 2.310 → 2.411"], "columns": "atom | place at x = 0, in Å from the defect's middle | move to x = 1, in Å | moments at x = 0 and 1, in μB | Bader charges likewise", "nearest_atoms": ["In1 | 0.00 0.00 0.00 | 0.02 -0.13 -0.26 | 0.42 0.00 | 1.54 1.06", "O1 | 0.88 1.78 -0.80 | -0.02 0.01 0.04 | 0.06 0.00 | -1.35 -1.36", "O2 | 1.47 -1.14 1.27 | 0.00 0.03 -0.06 | 0.05 0.00 | -1.37 -1.38", "O3 | -0.60 0.91 1.98 | 0.02 -0.03 -0.12 | 0.03 0.00 | -1.36 -1.36", "O4 | -1.90 0.95 -0.85 | -0.07 -0.03 0.04 | 0.04 0.00 | -1.36 -1.36", "O5 | -1.33 -1.54 1.28 | 0.01 -0.02 -0.08 | 0.03 0.00 | -1.38 -1.39", "O6 | -1.29 -1.66 -1.43 | -0.37 -0.35 -0.17 | 0.05 0.00 | -1.40 -1.38", "O7 | 1.71 -1.26 -1.42 | 0.27 -0.21 -0.09 | 0.04 0.00 | -1.38 -1.36", "Hf1 | -2.31 -0.12 -2.56 | 0.05 -0.04 0.06 | 0.02 0.00 | 2.78 2.73", "Hf2 | 0.30 -2.42 -2.53 | -0.02 0.10 0.12 | 0.01 0.00 | 2.78 2.65", "Hf3 | 2.61 -2.45 -0.03 | 0.08 -0.04 0.06 | 0.02 0.00 | 2.77 2.75", "Hf4 | -2.66 -2.43 -0.06 | -0.08 -0.04 0.03 | 0.03 0.00 | 2.76 2.73", "O8 | 4.24 -1.44 -1.31 | 0.13 0.05 0.02 | 0.00 0.00 | -1.39 -1.38", "O9 | 2.03 -3.47 -3.33 | -0.04 -0.03 -0.04 | 0.00 0.00 | -1.39 -1.38"]}, "curves_in_HSE06": {"columns": "x | Q in u½Å | the cell's energy in eV above its own minimum, of In_Hf(-2) | of In_Hf(-3). Brackets mark a point that the curve leaves out, as one charge's electrons are changing their state there or before it, and a dash one that wasn't obtained.", "points": ["-1.11 | -6.56 | 2.611 | –", "-0.85 | -5.02 | 1.418 | (2.588)", "-0.60 | -3.52 | 0.635 | (1.838)", "-0.36 | -2.10 | 0.202 | (1.397)", "0.00 | 0.00 | 0.000 | (1.025)", "0.20 | 1.18 | 0.046 | 0.807", "0.40 | 2.36 | 0.174 | 0.541", "0.60 | 3.54 | 0.395 | 0.276", "0.80 | 4.72 | 0.737 | 0.077", "1.00 | 5.90 | 1.228 | 0.000", "1.28 | 7.53 | 2.191 | 0.176", "1.50 | 8.87 | 3.249 | 0.618", "1.74 | 10.29 | 4.634 | 1.412", "1.99 | 11.75 | 6.352 | 2.610"]}, "host_crystal": {"primitive_cell_Å": ["0.0000 5.0301 0.0000", "0.0000 0.0000 5.0588", "5.2461 0.0000 0.0000"], "supercell_matrix": [[-2, 1, -1], [1, -2, -1], [-1, -2, 1]], "nearest_image_Å": 12.4, "means_over_directions_in_r²SCAN": {"optical_permittivity": 4.71, "static_permittivity": 21.6, "mean_longitudinal_optical_phonon_meV": 81}, "masses_of_one_band_and_valley_in_HSE06": {"electron": {"density_of_states": 1.9, "harmonic_mean": 1.8}, "hole": {"density_of_states": 3.5, "harmonic_mean": 1.9}}}, "notes_on_the_results": {"notes_with_values_in_HSE06_unless_they_name_another_method": ["In_Hf(-2) is never the lowest charge (a negative U), by at least 0.39 eV: -1 and -3 are equal at 5.65 eV from the valence band's edge.", "The search for starts, in HSE06 or r²SCAN, met a state a little under its own lowest In_Hf(-3), at this charge or another, in which the host had rearranged further or another defect had formed. That state wasn't taken as a start.", "In r²SCAN an atom moves by over 0.6 Å, so one straight vibration describes the change only roughly."]}, "run_times": ["HSE06 relaxation and search for lower electronic states in our DFT code, 3 runs (144 atoms): 31 to 35 s each on one H100.", "HSE06 in our DFT code: both charges' relaxations, the points of both curves, and the searches for lower electronic states (144 atoms): 238 s on one H100.", "HSE06 relaxation of the perfect supercell, and band edges in the primitive cell, in our DFT code (144 atoms): 20 s on one H200.", "HSE06 electron–phonon couplings with the band edges in our DFT code (144 atoms): 193 s on one H100.", "DD-r²SCAN in our DFT code: both charges' relaxations, the points of both curves, and the searches for lower electronic states (144 atoms): 292 s on one H100.", "DD-r²SCAN relaxation of the perfect supercell, and band edges in the primitive cell, in our DFT code (144 atoms): 23 s on one H200.", "HISS in our DFT code: both charges' relaxations, the points of both curves, and the searches for lower electronic states (144 atoms): 298 s on one H100.", "HISS relaxation of the perfect supercell, and band edges in the primitive cell, in our DFT code (144 atoms): 46 s on one H200.", "r²SCAN in our DFT code: both charges' relaxations, the points of both curves, and the searches for lower electronic states (144 atoms): 1,415 s on 32 vCPUs (AMD EPYC 9755).", "r²SCAN relaxation of the perfect supercell, and band edges in the primitive cell, in our DFT code (144 atoms): 34 s on 32 vCPUs (AMD EPYC)."]}